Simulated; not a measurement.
{"formula": "NaOCN", "space_group": "R3m", "property": "band gap", "method": {"name": "HSE06, without phonons or spin–orbit coupling, but for the values that name the coupling", "program": "dft"}, "notes": ["Coordinates of k are in the reciprocal axes of the conventional cell.", "The remaining notes are on the crystal's structure and ground state.", "A real form can lie above another if it is made at high pressure or temperature. DFT can also misrank two forms, as r²SCAN puts rutile above anatase, and hcp Co above bcc."], "caution": "The crystal's structure or ground state is in some doubt; see the notes after the results.", "values": {"band_gap_eV": 5.96, "gap_type": "indirect", "valence_top_at": "zone-boundary point k = (0, 0, 1.5)", "conduction_bottom_at": "Γ", "least_direct_gap_eV": 6.15, "least_direct_gap_at": "Γ", "band_gap_with_spin_orbit_eV": 5.95}, "structure": {"cell": {"a": 3.581, "c": 15.058}, "sites": [["Na", "3a", 0, 0, 0], ["C", "3a", 0, 0, 0.4961], ["O", "3a", 0, 0, 0.577], ["N", "3a", 0, 0, 0.4176]], "relaxed_in": "r²SCAN", "starting_structure": "a calculated one from the Materials Project"}, "ground_state": {"method": "r²SCAN", "program": "dft", "energy_above_hull_meV_per_atom": 79, "band_gap_eV": 4.99, "magnetic_order": "none"}, "notes_on_the_results": {"notes": ["The gap with spin–orbit coupling is HSE06's, less the 0.01 eV that the coupling takes from the gap in r²SCAN on this structure.", "The remaining notes are on the crystal's structure and ground state.", "The crystal lies 79 meV per atom above another structure of this formula, one from our own calculations in space group R-3c."], "on_the_method": {"known_error": "In our tests on crystals other than halides to which it gave 4 to 6 eV, HSE06 missed 14 measured band gaps by 0.4 eV on average, nearly always too narrow, and 28 edges of absorption by as much, either way."}}, "run_times": {"this_property": ["HSE06 single point with band energies (4 atoms, 108 k-points, bands at 2 k-points): 10 s on 16 vCPUs (Intel Xeon).", "r²SCAN+SOC single point with band energies (4 atoms, 196 k-points, with a search for the band edges over many further k-points): 11 s on 4 vCPUs (AMD EPYC).", "Together these used 3.4 vCPU-minutes.", "Of these, the runs added for a study of the band edges with spin–orbit coupling (methods run: r²SCAN+SOC) used 44 vCPU-seconds.", "A calculation may also rest on runs that weren't added for it."]}}